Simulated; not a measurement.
{"step": "HCN* → CN* + H*", "face": "θ-CuAl₂(101)", "about": "Part of a network of reactions for the thermal atomic layer deposition of CuAl2 on itself. The slab was cut from the crystal at rev-vdW-DF2's lattice (a = 6.044, c = 4.870 Å), and is 6.3 Å thick, with its lowest 42% of atoms held and Al and Cu outermost. In rev-vdW-DF2 its surface energy is 20% above that of the lowest face that was tried, (001), at chemical potentials midway between those of the film's equilibria with its two neighbouring solids. In rev-vdW-DF2's tests of this slab with Cl, CO and an adatom, a finer k-mesh than the energies' moved an energy of adsorption by up to 0.03 eV (2.5%), a wider cell (where the site was the same) by 0.01 eV (1.1%), and more held layers by 0.11 eV (10.4%), where the percentages are of those energies' mean size. By rev-vdW-DF2's static energies this ending would take up more Al even at the film's Al-poor limit, so a lone fragment here binds to a face that would probably be partly covered. The film is taken to be this form of the crystal, though it may grow in another, or be amorphous.", "method": "Plane-wave PAW DFT in our DFT code. rev-vdW-DF2 made the structures and vibrations, from starts that learned potentials proposed, and r²SCAN+rVV10, optB88-vdW and RPBE are single points on those structures. optB88-vdW is close kin to rev-vdW-DF2, so their agreement shows little, and RPBE has no dispersion, so it binds large fragments too weakly. A star marks what is adsorbed. Each fragment is alone in its cell on a clean face, where a film that grows is crowded and rough. Energies are electronic, with no zero-point energy unless they say so. The slab is Al48Cu24, with its lowest 30 atoms held, in a cell of 1.41 nm² by 22.5 Å, with a dipole correction. Its k-mesh is 2×2 shifted for structures and 3×3 shifted for energies, which are extrapolated from a Gaussian smearing of 0.2 eV. Each energy had a search for lower electronic states. rev-vdW-DF2's also tested for a magnet, and the other methods have spin only where it found one. Wavenumbers are with the slab held still, so by the reduced mass the stretch of a bond to one of its atoms is too low, by up to about half where that atom is much the lighter. Reactants and products are each at their lowest found, and apart, from runs that aren't among those timed here. Free molecules and solids were relaxed in rev-vdW-DF2 too, in cells and meshes of their own, and each method has one cutoff for them and the slab. Atoms count as bonded within 1.22 times the sum of their covalent radii plus 0.1 Å, and hollows of different stacking aren't told apart.", "search": "The learned potential PET-MAD began 18 scans and 40 guesses with the bonds half made, and refined the lowest, which it also tried at 24 other places. Another learned potential climbed from 32 copies of the lowest tops. DFT tried 3 of the lowest paths, and a lower one may exist. Moves between sites and conformers are taken to be faster than the step. One calculator jumped between all these structures, which is the likely cause of any warning on its trajectory's energy.", "known_errors": ["Against 15 barriers of small molecules on Ru, Rh, Ir and NiAl, derived from measurements (three are those of functionals that match molecular beams, one of them RPBE), the mean absolute error was 0.41 eV (46% of the mean size) in rev-vdW-DF2, 0.50 (55%) in r²SCAN+rVV10, 0.35 (39%) in optB88-vdW and 0.16 (18%) in RPBE. On average rev-vdW-DF2 put the 7 from the gas 0.56 eV (77%) too low, the 5 splittings on the surface 0.29 eV (31%) too low and the 3 recombinations 0.28 eV (22%) too high. In rev-vdW-DF2, 29 differences between them of over 0.2 eV (0.87 on average) were 58% off, and 86% had the right sign. So rev-vdW-DF2 missed our pass mark (0.2 eV and 25%, with differences under 50% off and 85% right in sign). RPBE met it. Trends between faces are barely tested. No measured case had a halogen, a precursor or a large ligand, or was on Mo or a silicide.", "A random 162 steps were searched again on PET-MAD alone, about three times as hard and from another seed. In rev-vdW-DF2 its top was over 0.1 eV lower (about 14% of a typical barrier) in 24, and that much higher in 11. Only 10 of the lower ones were converged saddles that lead to the products, and those were at most 0.5 eV lower.", "As a test of the program alone, VASP made r²SCAN+rVV10 single points on the same structures for 1099 steps of smaller fragments without spin. Its barriers differed from our DFT code's by a mean 0.004 eV (0.6% of their mean size), and by at most 0.03."], "outcome": "The top is a saddle that was converged on DFT's forces, with a negative curvature along its mode. DFT relaxations from its two sides gave the structures before and after it. Those could stop at 0.05 eV/Å, so either may be a shelf and no true minimum.", "top_above_the_reactants_eV": {"rev-vdW-DF2": 1.47, "r²SCAN+rVV10": 1.38, "optB88-vdW": 1.48, "RPBE": 1.1, "range": "0.38 eV, 28% of their mean size (0.10 eV without RPBE)"}, "top_above_the_free_molecule_eV": {"rev-vdW-DF2": -0.03, "r²SCAN+rVV10": -0.17, "optB88-vdW": -0.03, "RPBE": 0.47, "range": "0.64 eV, 366% of their mean size (0.14 eV without RPBE)", "signs": "differ, but only by RPBE's"}, "reaction_energy_eV": {"rev-vdW-DF2": 0.42, "r²SCAN+rVV10": 0.12, "optB88-vdW": 0.42, "RPBE": 0.06, "range": "0.36 eV, 141% of their mean size (0.30 eV without RPBE)", "signs": "agree"}, "rates": {"about": "By transition-state theory, at kT/h over the highest in free energy of the top and the two sides, with no tunnelling, diffusion or count of equivalent paths. Where two fragments meet, a constant is per site, and is to be multiplied by both coverages. The adsorbate's atoms vibrate harmonically on a rigid slab, with imaginary modes and those under 50 cm⁻¹ raised to that, which understates the entropy of what is loosely bound.", "°C": [200, 300, 400], "forward": {"rev-vdW-DF2_zero_point_change_to_the_top_eV": -0.2, "rev-vdW-DF2_prefactor_over_the_top_at_300_°C_per_s": "1.0e+14", "log10_rate_constant_per_s": {"rev-vdW-DF2": [0.3, 2.8, 4.6], "r²SCAN+rVV10": [1.2, 3.6, 5.2], "optB88-vdW": [0.2, 2.8, 4.5], "RPBE": [4.3, 6.1, 7.4], "range": [4.1, 3.3, 2.9], "range_without_RPBE": [1.0, 0.8, 0.7]}}, "backward": {"rev-vdW-DF2_zero_point_change_to_the_top_eV": -0.09, "rev-vdW-DF2_prefactor_over_the_top_at_300_°C_per_s": "1.7e+13", "log10_rate_constant_per_s": {"rev-vdW-DF2": [3.0, 4.8, 6.1], "r²SCAN+rVV10": [0.6, 2.9, 4.5], "optB88-vdW": [2.9, 4.8, 6.1], "RPBE": [3.1, 4.9, 6.2], "range": [2.5, 2.0, 1.7], "range_without_RPBE": [2.4, 1.9, 1.6]}}, "from_the_gas": {"about": "Of an ideal gas that is trapped at every collision, and then either leaves or takes this step, on 15 sites a nm².", "collisions_per_site_and_s_at_10_Pa": [16000.0, 14000.0, 13000.0], "log10_chance_per_collision": {"rev-vdW-DF2": [-1.3, -1.5, -1.6], "r²SCAN+rVV10": [-0.2, -0.4, -0.6], "optB88-vdW": [-1.2, -1.4, -1.5], "RPBE": [-6.6, -5.8, -5.3], "range": [6.4, 5.4, 4.7], "range_without_RPBE": [1.1, 1.1, 1.0]}}}, "in_rev-vdW-DF2": {"apart": {"HCN*": "C to 1 Al and 1 Cu; N to 3 Al", "CN*": "C to 1 Al and 1 Cu; N to 1 Al", "H*": "H to 1 Al and 1 Cu"}, "along_the_path": {"before": {"eV_against_the_top_on_the_structures_mesh": -0.39, "parting_C1–H2_Å": 1.08, "bonded": "N to 1 Al"}, "top": {"eV_against_the_top_on_the_structures_mesh": 0.0, "parting_C1–H2_Å": 1.49, "bonded": "H to 1 Cu; N to 1 Al"}, "after": {"eV_against_the_top_on_the_structures_mesh": -0.75, "parting_C1–H2_Å": 5.12, "bonded": "H to 1 Al and 1 Cu; N to 1 Al and 1 Cu"}}, "at_the_top": {"bonds_to_the_slab_Å": {"H2–Cu(s)": [1.82], "N3–Al(s)": [1.9]}, "own_bonds_Å": {"C1–N3": 1.19}, "bader_charge_e": -0.89, "bader_charges_e": {"C1": 0.8, "H2": -0.07, "N3": -1.62}, "work_function_eV": {"clean": 4.6, "with_it": 4.77}, "d_band_centre_of_the_bonded_atoms_when_clean_eV": -3.3, "largest_move_of_a_slab_atom_Å": 0.23, "wavenumbers_cm-1": "941i 102 157 235 331 383 544 825 1936", "structure_Å": "C1 0.00 0.00 1.94; H2 1.01 0.72 1.12; N3 -0.93 -0.60 1.52; Cu(s) 2.22 0.54 -0.24; Al(s) -2.00 -1.04 0.00"}}, "notes": ["No barrier was sought between the gas and its adsorbed state."], "run_times": ["a search for a fragment's poses with the learned potential PET-MAD (75 atoms): 291 s on 16 vCPUs (Intel Xeon).", "a search for a step's saddles with the learned potential PET-MAD (75 atoms): 556 s on 16 vCPUs (AMD EPYC).", "rev-vdW-DF2 search for a saddle and its ends in our DFT code, with the learned potential PET-MAD choosing the steps (75 atoms): 709 s on 16 vCPUs (Intel Xeon).", "rev-vdW-DF2 relaxation of a slab in our DFT code (72 atoms): 53 s on 16 vCPUs (Intel Xeon).", "rev-vdW-DF2 single point on a slab in our DFT code, with a search for lower electronic states, 3 runs (72 to 75 atoms): 18 to 421 s each on 16 vCPUs (AMD EPYC, Intel Xeon).", "r²SCAN+rVV10 single point on a slab in our DFT code, with a search for lower electronic states, 2 runs (72 to 75 atoms): 152 to 154 s each on 16 vCPUs (AMD EPYC, Intel Xeon).", "optB88-vdW single point on a slab in our DFT code, with a search for lower electronic states, 2 runs (72 to 75 atoms): 28 to 92 s each on 16 vCPUs (AMD EPYC, Intel Xeon).", "RPBE single point on a slab in our DFT code, with a search for lower electronic states, 2 runs (72 to 75 atoms): 21 to 30 s each on 16 vCPUs (AMD EPYC).", "searches for saddles and their ends with a learned potential, and not DFT (75 atoms): 16 s on one shared H100.", "rev-vdW-DF2 force constants of an adsorbate by finite differences in our DFT code (75 atoms): 437 s on 16 vCPUs (Intel Xeon)."]}